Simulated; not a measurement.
{"formula": "Ti3NiZn2", "space_group": "P4mm", "property": "orbital make-up of the electronic states", "method": {"name": "r²SCAN, with Löwdin's projections of the states", "program": "our DFT code", "known_error": "In our tests on 61 crystals, our DFT code and VASP agreed within 0.05 eV on a centre and 1 point on a share nine times in ten, but another choice of orbitals often changes a share by 10 to 60% of itself, and typically moves a centre by 0.1 eV, or by 0.3 for an early metal's d and 0.7 for a metal's p."}, "notes": ["Our DFT code projects the states on free atoms' orbitals, made orthogonal by Löwdin's method, and our own script averages over energy, so counts and shares are approximate.", "A shell's centre is the mean energy of the middle 80% of its filled states, over all its element's atoms, and its marks are the means around their 10% and 90% points. Its count includes its share of the bonds, so a formally empty shell has one too.", "In our tests against measurement (in arXiv:1505.05245 and arXiv:2007.11150), r²SCAN put the d states of Zn and Cd 1.6 to 3.2 eV too high.", "Energies are from the Fermi level, and states are counted down to −12 eV, or −17 for Ti 3d and Zn 3d. A shell may have gaps between its marks, so its centre is a mean and needn't be a level. Weight in a distant band can pull a mark far out, and the centre too.", "Densities of states are of both spins, and are converged to about 5%, except beside narrow peaks and in dips. Those at the Fermi level are averaged over about 0.1 eV, so beside a steep edge they take in its tail.", "The rest of the states lies in shells that aren't named, such as most elements' outer s, or in no orbital, as between the atoms. Most metals' empty p shells aren't projected on, so their neighbours' counts and shares take in part of that weight."], "caution": "The crystal's structure or ground state is in some doubt; see the notes after the results.", "values": {"filled_shells": {"Ti 3d": {"electrons_per_atom": 3.1, "centre_eV": -1.59, "lower_mark_eV": -4.0, "upper_mark_eV": -0.4}, "Ni 3d": {"electrons_per_atom": 8.9, "centre_eV": -2.33, "lower_mark_eV": -3.3, "upper_mark_eV": -1.3}, "Zn 3d": {"electrons_per_atom": 9.9, "centre_eV": -7.44, "lower_mark_eV": -7.8, "upper_mark_eV": -7.1}}, "states_at_the_fermi_level_per_eV_per_atom": 0.53, "mean_states_per_eV_per_atom_in_ranges_from_the_fermi_level": {"−1.5 to 0 eV": 0.88, "−0.3 to 0 eV": 0.56, "0 to 0.3 eV": 0.54, "0 to 1.5 eV": 1.1}, "shares_at_the_fermi_level_percent": {"Ti 3d": 76, "Ni 3d": 10, "Zn 3d": 1, "the rest": 13}, "states_at_the_fermi_level_per_eV_per_atom_of_its_element": {"Ti 3d": 0.81, "Ni 3d": 0.3, "Zn 3d": 0.013}}, "structure": {"cell": {"a": 3.096, "c": 9.17}, "sites": [["Ti", "1a", 0, 0, 0], ["Ti", "1a", 0, 0, 0.35], ["Ti", "1b", 0.5, 0.5, 0.5387], ["Ni", "1b", 0.5, 0.5, 0.8595], ["Zn", "1a", 0, 0, 0.7117], ["Zn", "1b", 0.5, 0.5, 0.1736]], "relaxed_in": "r²SCAN", "starting_structure": "a calculated one from the Open Quantum Materials Database"}, "ground_state": {"method": "r²SCAN", "program": "our DFT code", "energy_above_hull_meV_per_atom": 44, "magnetic_order": "antiferromagnetic", "kind_of_order_is_decided_in_this_method": false}, "notes_on_the_results": {"notes": ["Within 1.5 eV of the Fermi level the density of states, per eV and atom and averaged over about 0.1 eV, is highest (1.73) at +0.80 eV. Within 1.5 eV of the Fermi level it is lowest (0.40) at +0.35 eV.", "The remaining notes are on the crystal's structure and ground state.", "The magnetic order is undecided, since the lowest states are too close to rank with confidence. Only some starts reach its moments, and DFT often gives such a metal moments that the real one lacks, so this one's may not be real."]}, "run_times": {"this_property": ["Our DFT code, r²SCAN single point with density of states (12 atoms, 256 k-points, 1,575-point k-mesh for the density of states, spin-polarised): 68 s on 16 vCPUs (AMD EPYC)."]}}